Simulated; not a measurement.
{"formula": "Ni4CoO8", "space_group": "C2/m", "property": "relaxed structure and formation energy", "method": {"name": "r²SCAN+U (U = 2.4 eV on Ni and 2.3 eV on Co)", "program": "dft", "known_error": "On oxides and halides with a U in our tests, it missed measured formation enthalpies by 0.03 eV per atom and volumes by 1% on average. Its competing phases and elements may have used one too. Put on one zero, their energies agreed within 0.13 meV per atom in nine of ten, but about one magnetic run in fifty ended in another state."}, "notes": ["A learned potential took the relaxation's first steps, and DFT finished it. No distortion of lower symmetry was looked for, except any that an order of spins or orbitals brings, so the crystal may be unstable against one.", "The hull is built from a list of measured and predicted phases of these elements, in the same method. Most of those were relaxed by a learned potential and then loosely by DFT, which in a few left the potential's cell as it was.", "The energies of the metals with a U, and of O₂, F₂ and Cl₂, each have a shift that is fitted to measured formation enthalpies.", "The states at the Fermi level are averaged over about 0.1 eV.", "A label such as Ni1 counts that element's sites, in the structure's order.", "The formation energy is relative to Ni's fitted energy, Co's fitted energy and O₂'s fitted energy.", "Our list of phases has no other structure of this formula, so none was compared.", "The relaxed crystal is itself among the listed phases, one from the Materials Project.", "r²SCAN+U can choose the wrong magnetic order, or give one to a crystal that really has none."], "caution": "Some of these results are doubtful; see the notes after them.", "values": {"formation_energy_eV_per_atom": -0.928, "energy_above_hull_meV_per_atom": 75, "band_gap_eV": 0.0, "states_at_fermi_level_per_eV_per_atom": 0.12, "unenhanced_sommerfeld_coefficient_mJ_per_K2_per_mol_of_atoms": 0.28, "density_g_per_cm3": 5.4, "volume_Å3_per_atom": 9.97, "magnetic_order": "ferromagnetic", "kind_of_order_is_decided_in_this_method": true, "net_moment_μB_per_formula_unit": 3.0, "dimensions_of_bonding": 3, "is_polar": false, "nearest_neighbours_Å": {"Ni–O": 1.86, "Co–O": 1.88}, "neighbours": {"Ni1": "6 O (4 at 1.99 and 2 at 2.02 Å) [NiO₆ octahedron, angles 82 to 98°]", "Ni2": "6 O (4 at 2.03 and 2 at 2.05 Å) [NiO₆ octahedron, angles 80 to 100°]", "Ni3": "6 O (4 at 1.86 and 2 at 1.87 Å) [NiO₆ octahedron, angles 83 to 97°]", "Co": "6 O (4 at 1.88 and 2 at 1.90 Å) [CoO₆ octahedron, angles 82 to 98°]", "O1": "4 Ni (2 at 1.86, 1 at 2.02 and 1 at 2.05 Å)", "O2": "2 Ni at 1.87 Å and 1 Co at 1.90 Å", "O3": "3 Ni (1 at 1.86, 1 at 1.99 and 1 at 2.03 Å) and 1 Co at 1.88 Å"}, "shortest_distances_of_other_pairs_Å": {"Ni–Ni": 2.8, "Ni–Co": 2.8}, "lowest_mixture_of_other_formulas": [{"formula": "Ni7O8", "space_group": "Fm-3m", "share_of_atoms": 0.659, "formation_energy_eV_per_atom": -1.166, "structure_is_from": "our own calculations"}, {"formula": "Co3O4", "space_group": "Fd-3m", "share_of_atoms": 0.179, "formation_energy_eV_per_atom": -1.309, "structure_is_from": "the Materials Project"}, {"formula": "O2", "share_of_atoms": 0.161}], "energy_above_that_mixture_meV_per_atom": 75}, "structure": {"cell": {"a": 9.774, "b": 5.6, "c": 5.719, "beta": 124.12}, "sites": [["Ni", "2a", 0, 0, 0], ["Ni", "2d", 0, 0.5, 0.5], ["Ni", "4e", 0.25, 0.25, 0], ["Co", "2b", 0, 0.5, 0], ["O", "4i", 0.2489, 0, 0.2135], ["O", "4i", 0.2655, 0, 0.7981], ["O", "8j", 0.0208, 0.2637, 0.7876]], "relaxed_in": "r²SCAN+U (U = 2.4 eV on Ni and 2.3 eV on Co)", "before_relaxation": {"source": "a calculated one from the Materials Project", "space_group": "C2/m", "cell": {"a": 9.914, "b": 5.701, "c": 5.852, "beta": 124.5}, "sites": [["Ni", "2a", 0, 0, 0], ["Ni", "2d", 0, 0.5, 0.5], ["Ni", "4e", 0.25, 0.25, 0], ["Co", "2b", 0, 0.5, 0], ["O", "4i", 0.2504, 0, 0.21], ["O", "4i", 0.2666, 0, 0.8032], ["O", "8j", 0.0207, 0.2689, 0.7918]]}}, "notes_on_the_results": {"notes": ["Through their 6 O, Ni1 and Ni2 each share edges with 4 Ni and 2 Co, and corners with 6 Ni (Ni–O–Ni 168 to 169°). Through its 6 O, Ni3 shares edges with 6 Ni and 2 Co. Through its 6 O, Co shares edges with 8 Ni.", "Occupations of the d shells' natural orbitals, out of 1 for each spin, with U = 2.3 eV on Co and 2.4 eV on Ni: Ni1, majority 1.00 × 3, 0.93, 0.90 and minority 1.00, 0.99 × 2, 0.19, 0.17; Ni2, majority 1.00 × 3, 0.95, 0.94 and minority 1.00 × 2, 0.99, 0.16, 0.15; Ni3, majority 1.00, 0.99 × 2, 0.55, 0.53 and minority 1.00 × 2, 0.99, 0.55, 0.52; Co, majority 1.00, 0.98 × 2, 0.36, 0.35 and minority 0.98, 0.97, 0.96, 0.36, 0.35.", "The electrons with a U may settle in several states, and this is the lowest that a search found in this cell.", "The crystal comes out as a metal with its U, which suits insulators: a U favours moments, and an order of charges or orbitals that would open a gap can be missed."]}, "run_times": {"relaxation_and_ground_state": ["r²SCAN+U single point, 7 runs (13 atoms): from 8 s (48 k-points, spin-polarised, light settings) to 29 s (4×4×4 k-mesh, spin-polarised) on 4 vCPUs, summing to 2.1 min.", "r²SCAN+U single point, 26 runs (spin-polarised): from 11 s (13 atoms, 240 k-points, light settings) to 3.6 min (52 atoms, 180 k-points) on 16 vCPUs, summing to 25 min.", "r²SCAN+U search for the lowest filling of the orbitals, 3 runs (13 atoms, spin-polarised, light settings): from 12 s (3×3×3 k-mesh) to 2.1 min (16 k-points) on 4 vCPUs (Intel Xeon 6975P-C), summing to 3.9 min.", "r²SCAN+U relaxation (13 atoms, 300 k-points, spin-polarised, 5 steps): 57 s on 4 vCPUs (Intel Xeon 6975P-C).", "r²SCAN+U relaxation, 5 runs (spin-polarised): from 65 s (13 atoms, 280 k-points, 9 steps) to 15 min (52 atoms, 84 k-points, 7 steps) on 16 vCPUs (AMD EPYC), summing to 25 min.", "r²SCAN+U single point, 3 runs (13 atoms, 4×4×4 k-mesh, spin-polarised): 32 s to 6.5 min each on 4 vCPUs, summing to 11 min.", "r²SCAN+U single point (26 atoms, 100 k-points, spin-polarised, light settings): 5.4 min on 16 vCPUs (AMD EPYC).", "r²SCAN+U single point (13 atoms, 9×9×9 k-mesh, spin-polarised): 8.6 min on 32 vCPUs (AMD EPYC).", "r²SCAN+U single point, with its SCF unconverged (13 atoms, 9×9×9 k-mesh, spin-polarised): 8.5 min on 16 vCPUs (AMD EPYC).", "r²SCAN+U single point with band energies (13 atoms, 700 k-points, bands at 424 k-points, spin-polarised): 5 s on one H100 GPU.", "r²SCAN+U single point with band energies (13 atoms, 700 k-points, bands at 5 k-points, spin-polarised): 2.2 min on 4 vCPUs (Intel Xeon Platinum 8375C).", "Together these used 23 vCPU-hours and 5 s of an H100."]}}